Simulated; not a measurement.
{"formula": "ThRh2Ge2", "space_group": "I4/mmm", "property": "relaxed structure and formation energy", "method": {"name": "r²SCAN", "program": "our DFT code", "known_error": "On alloys and other crystals with few anions or none in our tests, it missed measured formation enthalpies by 0.05 eV per atom and volumes by 1.5% on average. Its competing phases and elements may have used one too. Put on one zero, their energies agreed within 0.13 meV per atom in nine of ten, but about one magnetic run in fifty ended in another state."}, "notes": ["A learned potential took the relaxation's first steps, and DFT finished it. No distortion of lower symmetry was looked for, except any that an order of spins or orbitals brings, so the crystal may be unstable against one.", "The values with spin–orbit coupling rest on a further run, with no atom moved. All the others leave it out. In our tests on ThN and ThTe, the coupling raised the formation energy by 0.01 eV per atom in our DFT code, but by 0.06 and 0.03 in VASP.", "The hull is built from a list of measured and predicted phases of these elements, in the same method. Most of those were relaxed by a learned potential and then loosely by DFT, which in a few left the potential's cell as it was.", "In our tests the cohesive energies of 22 transition metals missed by 0.4 eV per atom on average, and a compound carries its elements' errors in proportion.", "In our tests the cohesive energies of Th to Cm missed by up to 1 eV per atom.", "The states at the Fermi level are averaged over about 0.1 eV.", "The formation energy is relative to fcc Th, fcc Rh and diamond Ge.", "A real form can lie above another if it is made at high pressure or temperature. DFT can also misrank two forms, as r²SCAN puts rutile above anatase, and hcp Co above bcc.", "Thorium has no stable isotope, so this crystal is radioactive."], "structure": {"cell": {"a": 4.176, "c": 10.388}, "sites": [["Th", "2a", 0, 0, 0], ["Rh", "4d", 0, 0.5, 0.25], ["Ge", "4e", 0, 0, 0.3777]], "relaxed_in": "r²SCAN", "before_relaxation": {"source": "a calculated one from the Materials Project", "space_group": "I4/mmm", "cell": {"a": 4.176, "c": 10.398}, "sites": [["Th", "2a", 0, 0, 0], ["Rh", "4d", 0, 0.5, 0.25], ["Ge", "4e", 0, 0, 0.3779]]}}, "values": {"formation_energy_eV_per_atom": -0.921, "energy_above_hull_meV_per_atom": 23, "cohesive_energy_eV_per_atom": 5.84, "band_gap_eV": 0.0, "states_at_fermi_level_per_eV_per_atom": 0.64, "unenhanced_sommerfeld_coefficient_mJ_per_K2_per_mol_of_atoms": 1.52, "density_g_per_cm3": 10.69, "volume_Å3_per_atom": 18.11, "magnetic_order": "none", "formation_energy_with_spin_orbit_eV_per_atom": -0.923, "band_gap_with_spin_orbit_eV": 0.0, "states_at_fermi_level_with_spin_orbit_per_eV_per_atom": 0.64, "dimensions_of_bonding": 3, "is_polar": false, "nearest_neighbours_Å": {"Rh–Ge": 2.47, "Th–Ge": 3.21}, "neighbours": {"Th": "8 Ge at 3.21 Å and 8 Rh at 3.33 Å", "Rh": "4 Ge at 2.47 Å, 4 Rh at 2.95 Å and 4 Th at 3.33 Å", "Ge": "4 Rh at 2.47 Å, 1 Ge at 2.54 Å and 4 Th at 3.21 Å"}, "lowest_mixture_of_other_formulas": [{"formula": "Th3Rh4Ge4", "space_group": "Immm", "share_of_atoms": 0.44, "formation_energy_eV_per_atom": -0.999, "structure_is_by_analogy": true}, {"formula": "ThRh6Ge4", "space_group": "P-6m2", "share_of_atoms": 0.293, "formation_energy_eV_per_atom": -0.799, "structure_is_by_analogy": true}, {"formula": "Th2Rh3Ge5", "space_group": "Ibam", "share_of_atoms": 0.267, "formation_energy_eV_per_atom": -0.867, "structure_is_by_analogy": true}], "energy_above_that_mixture_meV_per_atom": -16}, "notes_on_the_results": {"notes": ["The crystal lies 23 meV per atom above another structure of this formula, one built by analogy in space group P4/nmm. That structure has a formation energy of −0.944 eV per atom and 18.2 Å³ per atom, and is listed with 10 atoms in its primitive cell. On its own mesh of k-points, that structure's gap is zero in r²SCAN.", "The relaxed crystal is itself among the listed phases, one from the Materials Project, and the Materials Project or the COD lists a sample in its space group.", "No lower state came from starting with parallel or opposed spins."]}, "run_times": {"relaxation_and_ground_state": ["Our DFT code, r²SCAN single point, 12 runs: from 6 s (5 atoms, 400 k-points, light settings) to 19 s (10 atoms, 200 k-points, spin-polarised, light settings) on 4 vCPUs (AMD EPYC), summing to 2.4 min.", "Our DFT code, r²SCAN relaxation (5 atoms, 512 k-points, 5 steps): 16 s on 4 vCPUs (AMD EPYC).", "Our DFT code, r²SCAN single point with band energies (5 atoms, 512 k-points, bands at 210 k-points): 11 s on 4 vCPUs (AMD EPYC).", "Our DFT code, r²SCAN single point with density of states (5 atoms, 243 k-points, 1,944-point k-mesh for the density of states): 8 s on 4 vCPUs (AMD EPYC).", "Our DFT code, r²SCAN+SOC single point with density of states (5 atoms, 243 k-points, 1,944-point k-mesh for the density of states): 12 s on 16 vCPUs (AMD EPYC).", "Together these used 15 vCPU-minutes."]}}